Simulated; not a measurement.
{"formula": "MgS", "space_group": "P6_3mc", "property": "electric field gradients and quadrupole couplings", "method": {"name": "r²SCAN", "program": "dft", "known_error": "In our tests on 74 crystals, 83 quadrupole couplings of various elements lay typically 10% from the measured ones, and within 25% four times in five, though small ones can be far off."}, "notes": ["The gradients are for atoms at rest. Vzz is the tensor's principal value of largest size. A coupling is the size of eQVzz/h, for the isotope's tabulated quadrupole moment Q (Stone, IAEA, INDC(NDS)-0833, 2021).", "The remaining notes are on the crystal's structure and ground state.", "The gap in r²SCAN is typically 20 to 30% too narrow, by our tests."], "values": {"sites": {"Mg": {"Vzz_1e21_V_per_m2": 0.147, "asymmetry": 0.0, "Vzz_axis": "along c (towards a neighbouring S)", "isotope": "25Mg", "quadrupole_coupling_size_MHz": 0.707, "highest_NQR_line_MHz": 0.212}, "S": {"Vzz_1e21_V_per_m2": -0.154, "asymmetry": 0.0, "isotope": "33S", "quadrupole_coupling_size_MHz": 0.259, "highest_NQR_line_MHz": 0.13}}}, "structure": {"cell": {"a": 4.029, "c": 6.455}, "sites": [["Mg", "2b", "1/3", "2/3", 0], ["S", "2b", "1/3", "2/3", 0.3806]], "relaxed_in": "r²SCAN", "starting_structure": "a calculated one from the Open Quantum Materials Database"}, "ground_state": {"method": "r²SCAN", "program": "dft", "energy_above_hull_meV_per_atom": 23, "magnetic_order": "none"}, "notes_on_the_results": {"notes": ["The remaining notes are on the crystal's structure and ground state.", "The crystal lies 23 meV per atom above another structure of this formula, a measured one (COD 9008672) in space group Fm-3m."]}, "run_times": {"this_property": ["r²SCAN single point with electric field gradients (4 atoms, 486 k-points): 4 s on 4 vCPUs (AMD EPYC)."]}}